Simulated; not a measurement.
{"formula": "K2Ni(H2P2O7)2·2H2O", "space_group": "P-1", "property": "magnetic ground state among collinear orders", "method": {"name": "r²SCAN+U (U = 2.4 eV on Ni)", "program": "dft", "known_error": "On oxides and halides with a U in our tests, it told rightly whether a magnet has a net moment or is an antiferromagnet in 158 of 184, missed measured ordered moments by 0.3 μB on average, and gave an order to 10 of 11 that really have none. Its competing phases and elements may have used one too. Put on one zero, their energies agreed within 0.13 meV per atom in nine of ten, but about one magnetic run in fifty ended in another state."}, "notes": ["The moments are spins alone, and a site's is that within a sphere whose radius is about 0.4 of its atom's shortest bond.", "In our tests on oxides of divalent Mn or Ni, the gap in r²SCAN with a U was mostly too narrow, by up to 1.8 eV."], "caution": "Some of these results are doubtful; see the notes after them.", "structure": {"cell": {"a": 6.833, "b": 7.327, "c": 7.521, "alpha": 80.52, "beta": 72.33, "gamma": 83.08}, "sites": [["K", "2i", 0.3889, 0.7633, 0.201], ["Ni", "1a", 0, 0, 0], ["H", "2i", 0.114, 0.3113, 0.7875], ["H", "2i", 0.1276, 0.1712, 0.6461], ["H", "2i", 0.2509, 0.4536, 0.0328], ["H", "2i", 0.4449, 0.2249, 0.4276], ["P", "2i", 0.1761, 0.2231, 0.2553], ["P", "2i", 0.252, 0.6884, 0.7402], ["O", "2i", 0.0485, 0.2062, 0.7699], ["O", "2i", 0.0655, 0.7339, 0.6463], ["O", "2i", 0.2046, 0.1052, 0.1023], ["O", "2i", 0.244, 0.8278, 0.8682], ["O", "2i", 0.243, 0.4887, 0.8326], ["O", "2i", 0.2631, 0.1411, 0.4143], ["O", "2i", 0.266, 0.4158, 0.1661], ["O", "2i", 0.4374, 0.71, 0.5581]], "relaxed_in": "r²SCAN+U (U = 2.4 eV on Ni)", "starting_structure": "a measured one from the Crystallography Open Database"}, "values": {"magnetic_order": "ferromagnetic", "kind_of_order_is_decided_in_this_method": false, "net_moment_μB_per_formula_unit": 2.0, "magnetisation_T": 0.066, "site_moments_μB": {"Ni": 1.75}, "list_of_orders": [{"order": "spins opposed in none of the Ni–Ni pairs at 6.83 Å, all at 7.33 Å and all at 7.52 Å", "energy_meV_per_magnetic_atom": -0.1}, {"order": "spins opposed in all of the Ni–Ni pairs at 6.83 Å, all at 7.33 Å and all at 7.52 Å", "energy_meV_per_magnetic_atom": -0.1}, {"order": "spins opposed in none of the Ni–Ni pairs at 6.83 Å, none at 7.33 Å and all at 7.52 Å", "energy_meV_per_magnetic_atom": -0.1}, {"order": "spins opposed in all of the Ni–Ni pairs at 6.83 Å, none at 7.33 Å and all at 7.52 Å", "energy_meV_per_magnetic_atom": -0.1}, {"order": "parallel spins", "energy_meV_per_magnetic_atom": 0}]}, "ground_state": {"method": "r²SCAN+U", "program": "dft", "energy_above_hull_meV_per_atom": 0}, "notes_on_the_results": {"notes": ["By their coarse meshes of k-points, the list's energies can be several meV off.", "The lowest orders that were compared lie within 1 meV per magnetic atom of each other, so in this method the crystal would order only below about 10 K, if at all, unless other pairs of spins couple more strongly.", "The magnetic order is undecided, since the lowest states are too close to rank with confidence. One of them has opposed spins and no net moment, and the values are for another.", "No state is clearly lower than this one, of those found from nine collinear starts. The list's distances and energies, per Ni, are from rougher runs with fewer k-points, on the structure relaxed from parallel spins. With the full k-points, and relaxed only where that promised a gain, the best other state lies 0.1 meV per Ni lower. That is so slight that parallel spins are shown by convention. In the rougher runs, an opposed order at −0.1 meV per Ni has a gap in r²SCAN+U that is 0.06 eV wider than parallel spins'. The list leaves out further states, from 0.0 up."]}}